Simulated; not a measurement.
{"formula": "MgZn2Se3", "space_group": "Cc", "property": "point defect", "of": {"defect": "Zn on Se's site", "site": ["Se", "4a", 0.3714, 0.2432, 0.629]}, "method": {"name": "DD-RSH-CAM supercell at one k-point, with the atoms held where r²SCAN left them after a search in PBEsol, and corrected for its size", "program": "VASP 6.6.1, with our DFT code for the band gap and the permittivities, and pydefect 0.10.1 for the correction"}, "notes": ["Only the nearest neighbours are listed, so longer bonds may be left out.", "The remaining notes are on the crystal's structure and ground state.", "The gap in r²SCAN is typically 20 to 30% too narrow, by our tests."], "caution": "Some of these results are doubtful; see the notes after them.", "structure": {"cell": {"a": 7.051, "b": 12.238, "c": 7.042, "beta": 109.34}, "sites": [["Mg", "4a", 0, 0.0856, 0], ["Zn", "4a", 0.0007, 0.2527, 0.5005], ["Zn", "4a", 0.0019, 0.4172, 0.0005], ["Se", "4a", 0.37, 0.411, 0.1162], ["Se", "4a", 0.3714, 0.2432, 0.629], ["Se", "4a", 0.3861, 0.0824, 0.1296]], "relaxed_in": "r²SCAN", "starting_structure": "a calculated one from the Alexandria database"}, "values": {"host_band_gap_eV": 3.52, "stable_charges": [2, 1, 0, -1], "further_charges_may_be_stable": true, "transition_levels": [{"charges": "+2/+1", "above_valence_band_eV": 2.1, "below_conduction_band_eV": 1.41}, {"charges": "+1/0", "above_valence_band_eV": 2.26, "below_conduction_band_eV": 1.26}, {"charges": "0/-1", "above_valence_band_eV": 3.06, "below_conduction_band_eV": 0.46}]}, "ground_state": {"method": "r²SCAN", "program": "our DFT code", "energy_above_hull_meV_per_atom": 13, "magnetic_order": "none"}, "notes_on_the_results": {"notes": ["Charges from +2 to −4 were calculated, in a supercell of 48 atoms whose images lie 10.8 Å apart. There, at one mean-value k-point, away from Γ, VASP relaxed 22 defect structures with PBEsol, and then, with r²SCAN, the best at each charge that the defect held. A relaxation stops, often at its first step in the second functional, once it is predicted to gain under 4 meV more in the first or 8 meV in the second, and that gain is counted. One that runs out of steps may have up to 50 meV left. The size correction (after Kumagai and Oba) uses a static permittivity of 8.4 to 8.5 by axis. Of three sites it is on the one that is lowest at a charge of −4, by 0.79 and 0.81 eV in PBEsol. Its other charges were started only there, and on another site its levels may differ.", "VASP then ran DD-RSH-CAM on five of the defect's structures and on the perfect cell, with the atoms held. Those are the states that were stable in r²SCAN or might become so, and the hybrid hasn't tested any other charge. The valence-band top is the perfect cell's highest level, moved by r²SCAN's step from its k-point to the true top, and the gap of 3.5 eV is DD-RSH-CAM's by our DFT code. DD-RSH-CAM's share of exact exchange falls from 100% at short range to 18% at long range, which is the inverse of the crystal's electronic permittivity, and is half way between at 0.4 Å.", "As the Fermi level rises through the gap, the defect's charge seems to go from +2 to +1, then 0, then −1. (+2/+1) lies 2.10 eV above the valence-band top and 1.41 eV below the conduction-band bottom. (+1/0) lies 2.26 eV above the valence-band top and 1.26 eV below the conduction-band bottom. (0/−1) lies 3.06 eV above the valence-band top and 0.46 eV below the conduction-band bottom.", "Counting from the valence-band top, the study from r²SCAN's energies, in HSE06's gap of 2.8 eV, has (+2/+1) at 1.47 eV; (+1/0) at 1.62 eV; (0/−1) at 2.42 eV. That puts (+2/+1) 1.31 eV, (+1/0) 1.16 eV and (0/−1) 0.37 eV below HSE06's conduction-band bottom.", "At a charge of −1, with one unpaired electron and 67% of the atoms' spin on three Zn, it has 3 Zn at 2.38 to 2.40 Å and 1 Mg at 2.70 Å, where Se had 3 Zn at 2.47 Å and 1 Mg at 2.57 Å, and lies 0.4 Å off the site, and one Zn atom has moved 0.9 Å off its site. At a charge of 0, it has 3 Zn at 2.38 to 2.51 Å and 1 Mg at 2.77 Å, where Se had 3 Zn at 2.47 Å and 1 Mg at 2.57 Å, and lies 0.4 Å off the site, and one Zn atom has moved 0.8 Å off its site. At a charge of +1, with one unpaired electron and 62% of the atoms' spin on three Zn, it has 3 Zn at 2.50 to 2.89 Å and 1 Mg at 2.95 Å, where Se had 3 Zn at 2.47 Å and 1 Mg at 2.57 Å, and lies 0.5 Å off the site. At a charge of +2, it has 3 Zn at 2.73 Å and 3 Se at 3.13 to 3.23 Å, where Se had 3 Zn at 2.47 Å and 1 Mg at 2.57 Å (of which 1 Mg is now 3.97 Å away), and lies 1.1 Å off the site.", "The study in r²SCAN has these doubts, which the hybrid hasn't tested. A separate search, for the crystal's doping limits, found this defect lower, with a formation energy at the valence-band top of −0.46 eV at a charge of +4, though perhaps on another site. So a stable charge or a level may be missing or wrong here.", "The charge +1 is stable by only 0.08 eV, which is within this method's error, so it may not be stable at all."], "on_the_method": {"known_error": "This sort of defect wasn't checked systematically, but donors' levels deeper than 0.1 eV were 0.4 eV from measured ones on average, and anion vacancies' 0.2 eV."}}, "run_times": {"this_property": ["Our DFT code, r²SCAN DFPT permittivity and Born charges with their ground state (12 atoms, 60 k-points, 5×5×5 k-mesh for the density and further k-points of its own for the field's response): 1.7 min on 16 vCPUs (Intel Xeon).", "Our DFT code, RPA@r²SCAN dielectric matrix at one q-point with its ground state (12 atoms, 3 k-points, 1,196 empty bands, 150 eV screening cutoff): 59 s on 16 vCPUs (AMD EPYC).", "Our DFT code, DD-RSH-CAM single point (12 atoms, 36 k-points): 2.3 min on 16 vCPUs (Intel Xeon).", "Our DFT code, r²SCAN single point (12 atoms, 36 k-points): 13 s on 4 vCPUs (AMD EPYC).", "Our DFT code, HSE06 single point (12 atoms, 36 k-points): 69 s on 16 vCPUs (AMD EPYC).", "Our DFT code, r²SCAN single point with band energies (12 atoms, 4×4×4 k-mesh, bands at 4 k-points): 18 s on 4 vCPUs (AMD EPYC).", "Our DFT code, r²SCAN DFPT Γ-point phonons, permittivity and Born charges with their ground state (12 atoms, 60 k-points, 5×5×5 k-mesh for the density and further k-points of its own for the field's response): 1.8 min on 16 vCPUs (AMD EPYC).", "pydefect, finite-size charge corrections, 29 runs: 2 to 4 s each on 4 vCPUs (AMD EPYC), summing to 81 s.", "Its runs, timed or not, include those on the perfect crystal, and the semilocal search for the defect's structures."]}}